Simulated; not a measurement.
{"formula": "BiAlO3", "space_group": "P4mm", "property": "effective masses", "method": {"name": "r²SCAN without spin–orbit coupling or phonons, as the bare bands' conductivity masses, averaged over each edge's carriers at 300 K", "program": "The DFT code and BoltzTraP2 26.3.1", "known_error": "Without spin–orbit coupling, masses in compounds of Tl, Pb, Bi, Po or At can be far off, and in our tests on two lead chalcogenides were about four times the measured ones or more."}, "notes": ["A carrier's mass is the harmonic mean over directions.", "The distance to the next band is the least at one k-point, among the states within 0.1 eV of the edge.", "Spin–orbit coupling on its heavy atoms can change the masses markedly.", "The remaining notes are on the crystal's structure and ground state.", "With spin–orbit coupling a gap in r²SCAN is usually too narrow, so it needn't be nearer the real one than the gap without."], "caution": "The crystal's structure or ground state is in some doubt; see the notes after the results.", "structure": {"cell": {"a": 3.624, "c": 4.497}, "sites": [["Bi", "1a", 0, 0, 0], ["Al", "1b", 0.5, 0.5, 0.4384], ["O", "1b", 0.5, 0.5, 0.8315], ["O", "2c", 0.5, 0, 0.3231]], "relaxed_in": "r²SCAN", "starting_structure": "a calculated one from the Open Quantum Materials Database"}, "values": {"electron_mass_mₑ": 0.35, "electron_masses_by_direction_mₑ": {"in the ab plane": 0.35, "along c": 0.34}, "electron_density_of_states_mass_mₑ": 0.34, "effective_density_of_conduction_states_at_300_K_per_cm3": 5e+18, "conduction_bottom_at": "Z", "distance_to_the_next_conduction_band_eV": 4.26, "hole_mass_mₑ": 0.58, "hole_masses_by_direction_mₑ": {"in the ab plane": 0.42, "along c": 2.4}, "hole_density_of_states_mass_mₑ": 1.1, "effective_density_of_valence_states_at_300_K_per_cm3": 3.1e+19, "valence_top_at": "X", "distance_to_the_next_valence_band_eV": 1.53}, "ground_state": {"method": "r²SCAN", "program": "dft", "energy_above_hull_meV_per_atom": 54, "magnetic_order": "none"}, "notes_on_the_results": {"notes": ["The remaining notes are on the crystal's structure and ground state.", "Another structure of this formula, one built by analogy with a form of BiGaO₃, in space group Pcca, lies 8 meV per atom below the crystal.", "Without spin–orbit coupling, a wide gap in r²SCAN of an oxide of Bi is typically within about 10% of the measured edge of absorption."]}, "run_times": {"this_property": ["r²SCAN single point with band energies, 6 runs (5 atoms, 150 k-points): from 7 s (bands at 100 k-points) to 10 s (bands at 219 k-points) on 4 vCPUs (AMD EPYC), summing to 48 s.", "BoltzTraP2, band interpolation and Boltzmann transport (5 atoms, 2 bands, 555 irreducible k-points): 40 s on 4 vCPUs (AMD EPYC).", "Together these used 5.9 vCPU-minutes."]}}